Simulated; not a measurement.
{"formula": "ScZr3Al8", "space_group": "R3m", "property": "electric field gradients and quadrupole couplings", "method": {"name": "r²SCAN", "program": "dft", "known_error": "In our tests on 74 crystals, none a known magnet or with a U, 83 quadrupole couplings lay typically 10% from the measured ones, but small ones can be far off, and in four salts with nearly degenerate d orbitals Fe's Mössbauer splittings were mostly 1.6 to 3 times too large."}, "notes": ["The gradients are for atoms at rest. Vzz is the tensor's principal value of largest size. A coupling is the size of eQVzz/h, for the isotope's tabulated quadrupole moment Q (Stone, IAEA, INDC(NDS)-0833, 2021). A site's number counts its element's sites in the structure's order.", "The gradients are those of the magnetic state, whose order, uneven filling of the orbitals or slight distortion can give a site a gradient or an asymmetry that the structure's symmetry forbids. Where it makes a site's atoms differ, the largest is given. An NQR line leaves out the hyperfine field of that order, which would split it."], "caution": "Some of these results are doubtful; see the notes after them.", "values": {"sites": {"Sc": {"Vzz_1e21_V_per_m2": -0.13, "asymmetry": 0.0, "isotope": "45Sc", "quadrupole_coupling_size_MHz": 0.683, "highest_NQR_line_MHz": 0.146}, "Zr1": {"Vzz_1e21_V_per_m2": 1.04, "asymmetry": 0.0, "isotope": "91Zr", "quadrupole_coupling_size_MHz": 4.45, "highest_NQR_line_MHz": 1.33}, "Zr2": {"Vzz_1e21_V_per_m2": 0.38, "asymmetry": 0.0, "isotope": "91Zr", "quadrupole_coupling_size_MHz": 1.62, "highest_NQR_line_MHz": 0.487}, "Zr3": {"Vzz_1e21_V_per_m2": -1.15, "asymmetry": 0.0, "isotope": "91Zr", "quadrupole_coupling_size_MHz": 4.91, "highest_NQR_line_MHz": 1.47}, "Al1": {"Vzz_1e21_V_per_m2": 0.63, "asymmetry": 0.0, "Vzz_axis": "along c", "isotope": "27Al", "quadrupole_coupling_size_MHz": 2.24, "highest_NQR_line_MHz": 0.672}, "Al2": {"Vzz_1e21_V_per_m2": 0.67, "asymmetry": 0.0, "Vzz_axis": "along c", "isotope": "27Al", "quadrupole_coupling_size_MHz": 2.37, "highest_NQR_line_MHz": 0.71}, "Al3": {"Vzz_1e21_V_per_m2": 0.65, "asymmetry": 0.22, "Vzz_axis": "at 37° to its shortest bond (to Al)", "isotope": "27Al", "quadrupole_coupling_size_MHz": 2.31, "highest_NQR_line_MHz": 0.685}, "Al4": {"Vzz_1e21_V_per_m2": 0.68, "asymmetry": 0.17, "Vzz_axis": "at 35° to its shortest bond (to Al)", "isotope": "27Al", "quadrupole_coupling_size_MHz": 2.41, "highest_NQR_line_MHz": 0.719}}}, "structure": {"cell": {"a": 5.312, "c": 26.015}, "sites": [["Sc", "3a", 0, 0, 0], ["Zr", "3a", 0, 0, 0.1251], ["Zr", "3a", 0, 0, 0.4998], ["Zr", "3a", 0, 0, 0.6245], ["Al", "3a", 0, 0, 0.3123], ["Al", "3a", 0, 0, 0.8122], ["Al", "9b", 0.1666, 0.8334, 0.3959], ["Al", "9b", 0.167, 0.833, 0.8953]], "relaxed_in": "r²SCAN", "starting_structure": "a calculated one from the Alexandria database"}, "ground_state": {"method": "r²SCAN", "program": "dft", "energy_above_hull_meV_per_atom": 4, "magnetic_order": "ferromagnetic", "kind_of_order_is_decided_in_this_method": false}, "notes_on_the_results": {"notes": ["By Löwdin's projections, Al2's p orbital along the axis of Vzz holds 0.69 electrons, and the two across it 0.84 each on average; Al3's p orbital along the axis of Vzz holds 0.69 electrons, and the two across it 0.85 each on average; Al4's p orbital along the axis of Vzz holds 0.69 electrons, and the two across it 0.84 each on average. These counts move charge from anions to cations, so they compare only between sites with like neighbours, and to about 0.03 electron. In our tests an imbalance of under 0.2 electron followed the gradient poorly.", "At Sc, Zr1, Zr2 and Zr3, a coarser mesh of k-points may change the gradient by up to a quarter, or by 0.04 × 10²¹ V/m² where it is small.", "The remaining notes are on the crystal's structure and ground state.", "The magnetic order is undecided, since the lowest states are too close to rank with confidence. DFT often gives a metal weak moments that the real one lacks, so this one's may not be real."]}, "run_times": {"this_property": ["r²SCAN single point with electric field gradients, 2 runs (12 atoms, spin-polarised): 22 s (500 k-points) and 39 s (864 k-points) on 16 vCPUs (AMD EPYC).", "r²SCAN single point (12 atoms, 500 k-points, spin-polarised): 32 s on 16 vCPUs (AMD EPYC).", "Together these used 25 vCPU-minutes."]}}